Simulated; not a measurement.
{"formula": "LiFeF3", "space_group": "P2_1/m", "property": "altermagnetism and spin splitting", "method": {"name": "r²SCAN+U (U = 2.5 eV on Fe)", "program": "dft", "known_error": "Its classing of a given order agreed with a second analysis for all 137 antiferromagnets in our tests, and r²SCAN overstated the largest splitting by 40% in the one metal that we set against photoemission (Yang et al., arXiv:2405.12575)."}, "notes": ["These values belong to the calculated collinear order, which may well not be the real one, and another order would have others.", "In the calculated order, spins are parallel out to 3.17 Å, and opposed in all of the Fe–Fe pairs at 3.65 Å and in 2/3 at 4.84 Å. The real crystal's pattern can be another.", "The splittings leave out spin–orbit coupling, and are between each band and the same band of the other spin at its k-point. A mean splitting is over a mesh of 1,009 k-points that is skewed to keep off the planes where symmetry allows no splitting. Bands are paired in order of energy, which understates a splitting where they cross.", "The remaining notes are on the crystal's structure and ground state.", "In our tests on five chlorides and bromides, the gap in r²SCAN with a U was up to 1.5 eV too narrow. We have tested no fluoride, whose gap may be several eV too narrow.", "r²SCAN+U can choose the wrong magnetic order, or give one to a crystal that really has none."], "caution": "Some of these results are doubtful; see the notes after them.", "structure": {"cell": {"a": 3.168, "b": 7.307, "c": 4.835, "beta": 90.69}, "sites": [["Li", "2e", 0.4968, 0.25, 0.5318], ["Fe", "2a", 0, 0, 0], ["F", "2e", 1.0028, 0.25, 0.7599], ["F", "4f", 0.4836, 0.0694, 0.248]], "relaxed_in": "r²SCAN+U (U = 2.5 eV on Fe)", "starting_structure": "a calculated one from the Materials Project"}, "values": {"is_altermagnet": true, "largest_spin_moment_within_a_sphere_μB": 3.45, "wave_type": "d", "mean_splitting_in_the_top_1_eV_of_filled_states_eV": 0.0, "mean_splitting_in_the_bottom_1_eV_of_empty_states_eV": 0.004, "largest_splitting_in_those_filled_states_eV": 0.002, "is_clearly_below_other_sorts_of_order": false, "best_other_order_less_best_altermagnet_meV_per_magnetic_atom": 0.0}, "ground_state": {"method": "r²SCAN+U", "program": "dft", "energy_above_hull_meV_per_atom": 44, "magnetic_order": "antiferromagnetic"}, "notes_on_the_results": {"notes": ["It is an altermagnet, of d-wave type. No translation or inversion takes one spin's atoms to the other's, but a twofold screw rotation does. So the two spins' bands are split, with a sign that changes across two surfaces through Γ. Of the orders that were searched, the best that isn't an altermagnet lies within 0.5 meV per Fe of it, which is too close to rank. That compares the best order of each sort on the structure and k-points of the search's rougher runs, and so leaves out what each gains by relaxing. An order that alternates from cell to cell is no altermagnet. For each of the 7 distinct ways to double the cell, the one that is most like this order was also run, with no atom moved from this order's own relaxed structure. The lowest of those, which alternates across the (001) planes, lies within 0.5 meV per Fe of it, which is too close to rank. The energy that is given for the best other order counts the lowest of the doubled cells too.", "The remaining notes are on the crystal's structure and ground state.", "Another structure of this formula, one from the Materials Project in space group Cmc2_1, lies 20 meV per atom below the crystal."]}, "run_times": {"this_property": ["r²SCAN+U single point with band energies (10 atoms, 336 k-points, bands at 504 k-points, spin-polarised): 27 s on 16 vCPUs (Intel Xeon).", "r²SCAN+U single point, 8 runs (spin-polarised): from 10 s to 32 s (both of those: 20 atoms, 96 k-points) on 16 vCPUs (Intel Xeon), summing to 2.6 min.", "Together these used 49 vCPU-minutes."]}}